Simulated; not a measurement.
{"compound": "Mo(iPr-amd)(C5Me5)(NtBu)", "formula": "C22H41MoN3", "g_per_mol": 443.5, "ligands_with_charges_guessed_from_their_bond_lengths": {"iPr-amd": "CC(C)N=C(C)[N-]C(C)C, bound by 2 N", "C5Me5": "Cc1c(C)c(C)[c-](C)c1C, bound by 5 C", "NtBu": "CC(C)(C)[N-2], bound by 1 N"}, "crystal": "The start is a measured structure (at 150 K, Yonke et al., 2014, doi:10.1021/om500532s; COD 4083752). As it's used here, it's in P2_12_12_1 and is made of molecules, with 4 C22H41MoN3 in a primitive cell.", "method": "Plane-wave PAW DFT in VASP 6.6.1, at 520 eV, without spin–orbit coupling. rev-vdW-DF2 relaxed the crystal, with its cell and in its starting symmetry unless a mode at Γ proved clearly unstable, and the free molecule. r²SCAN-D4, r²SCAN+rVV10 and, in all but the dearest crystals, PBE0-D4 are single points on those structures. The compound is taken to stay this crystal and to evaporate whole: melting, other crystal forms, the loss of a ligand and decomposition weren't calculated, so a value doesn't show that it can be sublimed. Each molecule is in a cube that keeps it over 9 Å from its images, with a dipole correction. The crystal's k-mesh is 2×1×1 for its energies, in a primitive cell of 9.0×14.8×17.2 Å, and repeats over at least 10.5 Å for its relaxation. PBE0's exact exchange is cut off at 7 Å in both phases. No larger or smaller molecule was tried in the vapour. Its vibrations weren't calculated, so it has no vapour pressure, and the crystal's stability is untested.", "known_errors": ["In a check against measurements, rev-vdW-DF2 met our marks for enthalpies and temperatures, but missed our mark for changes between like compounds. They're mostly halides, carbonyls, cyclopentadienyls and β-diketonates, with no amide or alkoxide. Some vibrations, single points and gases' shapes were redone after its first scores.", "On 69 measured crystals the enthalpy's mean error was 13% in rev-vdW-DF2, 13% in r²SCAN-D4, 19% in r²SCAN+rVV10 and 11% in PBE0-D4, with biases of +8%, +3%, +17% and +3%. Part of that is the measurements', as two of one compound differ by 13% on average, in the 39 that have several. In rev-vdW-DF2 the change between 92 like pairs was off by 14 kJ/mol (81% of its mean size), with the right sign in 40 of the 53 changes of 10 kJ/mol or more.", "On 29, the kelvins at which a measured pressure is reached were off by 8%, 12%, 8% and 12%, in that order of methods, and the pressures by a mean 1.0, 1.6, 1.0 and 1.7 powers of ten. For the 16 metal-organics, hypothetical packings included, log10 of the calculated pressure over the measured one averaged +1.2, +1.9, +0.1 and +2.4, and 9 M(acac)3's entropies of sublimation were 12 to 20% too high, which r²SCAN+rVV10's high enthalpies offset.", "Hypothetical packings were off by 24% in 25 enthalpies and 15% in 6 temperatures, in rev-vdW-DF2. The worst temperature, ZrBr4's, was off by -44%.", "A second DFT program, our DFT code, repeated 44 early crystals' static energies on the same structures. It differed by a mean 1.5% in r²SCAN+rVV10, but was always lower in rev-vdW-DF2: by 4 to 7% for compounds with carbon, and by up to 18% for halides.", "In small crystals, 680 eV (six tested) or finer grids (five) moved the static energies by 0.6% at most. Another 3 Å on the least vacuum and the mesh's least repeat (eleven) moved them by up to 0.3%, or 2% in SbI3. A larger cell for the vibrations moved six crystals' entropies by up to 1.6%, and their lowest optical modes by up to 7%, but in 39 whose first cell had forces of over 0.04 eV/Å it moved the entropy by up to 6%, and in 17 of those a low mode by 10 to 58%. ", "For a random 30 early molecules of over 35 atoms, a longer search of the gas's shapes, from another seed, gained at most 0.6 kJ/mol (0.3% of the static energy). "], "spin": {"net_unpaired_electrons": "0", "about": "The lowest that was found in r²SCAN, for the molecule in its starting shape. It's held in both phases, with the crystal's molecules parallel.", "others_in_kJ_per_mol_above_it": {"2": 170}}, "sublimation": [{"change": "Mo(iPr-amd)(C5Me5)(NtBu), crystal → Mo(iPr-amd)(C5Me5)(NtBu), gas", "static_energy_kJ_per_mol": {"rev-vdW-DF2": 132.4, "r²SCAN-D4": 113.9, "r²SCAN+rVV10": 135.0, "PBE0-D4": 106.4, "range": "28.6 kJ/mol, 23% of their mean size"}, "enthalpy_at_298_K_kJ_per_mol_guessed_as_2RT_less": {"rev-vdW-DF2": 127.4, "r²SCAN-D4": 109.0, "r²SCAN+rVV10": 130.1, "PBE0-D4": 101.5, "range": "28.6 kJ/mol, 24% of their mean size"}}], "parts_of_the_first_static_energy_kJ_per_mol": {"parting_the_rigid_molecules_in_rev-vdW-DF2": 136.1, "their_relaxing_in_the_gas_in_rev-vdW-DF2": -3.7, "the_D4_term_of_r²SCAN-D4": 82.7, "the_D4_term_of_PBE0-D4": 127.4}, "in_rev-vdW-DF2": {"mean_bonds_Å": {"measured": {"Mo–N": 2.022, "Mo–C": 2.361}, "relaxed_crystal": {"Mo–N": 2.025, "Mo–C": 2.365}, "gas": {"Mo–N": 2.027, "Mo–C": 2.36}}, "crystal": {"density_g_per_cm3": 1.285, "short_contacts_between_molecules_Å": {"C···C": 3.24, "H···H": 2.12, "C···H": 2.74}, "space_group": "P2_12_12_1", "hall_symbol": "P 2ac 2ab", "cell_Å_and_degrees": [9.015, 14.758, 17.238, 90.0, 90.0, 90.0], "fractional_sites": "Mo 0.6412 0.0019 0.3255; N 0.4707 0.9960 0.3739; N 0.7812 0.0860 0.3978; N 0.7974 0.9368 0.4022; C 0.7844 0.2486 0.3680; C 0.6316 0.1908 0.4793; C 0.8145 0.7730 0.3813; C 0.6718 0.8334 0.4949; C 0.3448 0.0022 0.4987; C 0.2284 0.0683 0.3786; C 0.2560 0.8986 0.3931; C 0.8813 0.0200 0.5217; C 0.3982 0.9763 0.1888; C 0.5705 0.1656 0.1827; C 0.6417 0.8205 0.1925; C 0.9179 0.1225 0.2120; C 0.9588 0.9156 0.2224; C 0.7733 0.1771 0.4315; C 0.8051 0.8487 0.4411; C 0.3267 0.9914 0.4104; C 0.8220 0.0143 0.4405; C 0.5595 0.9903 0.2066; C 0.6365 0.0770 0.2071; C 0.6681 0.9176 0.2139; C 0.7923 0.0562 0.2118; C 0.8112 0.9614 0.2162; H 0.8914 0.2443 0.3377; H 0.7735 0.3170 0.3929; H 0.6949 0.2384 0.3254; H 0.5338 0.1827 0.4415; H 0.6299 0.2593 0.5051; H 0.6231 0.1411 0.5269; H 0.9122 0.7813 0.3438; H 0.8217 0.7065 0.4103; H 0.7143 0.7741 0.3448; H 0.5691 0.8360 0.4602; H 0.6788 0.7668 0.5235; H 0.6651 0.8857 0.5404; H 0.2363 0.9943 0.5274; H 0.3895 0.0696 0.5131; H 0.4208 0.9505 0.5219; H 0.2800 0.1346 0.3905; H 0.1173 0.0667 0.4055; H 0.2148 0.0615 0.3155; H 0.3263 0.8439 0.4161; H 0.1449 0.8939 0.4198; H 0.2440 0.8883 0.3302; H 0.9497 0.0811 0.5295; H 0.9487 0.9603 0.5361; H 0.7905 0.0235 0.5645; H 0.3517 0.9192 0.2220; H 0.3811 0.9609 0.1268; H 0.3321 0.0370 0.2025; H 0.6342 0.2239 0.2044; H 0.4559 0.1728 0.2035; H 0.5675 0.1717 0.1185; H 0.7227 0.7744 0.2194; H 0.5305 0.7978 0.2096; H 0.6507 0.8110 0.1288; H 0.8792 0.1920 0.2013; H 0.9987 0.1053 0.1662; H 0.9782 0.1219 0.2677; H 0.9475 0.8414 0.2206; H 0.0324 0.9358 0.1741; H 0.0158 0.9333 0.2770; H 0.8697 0.1864 0.4705; H 0.9079 0.8463 0.4765"}, "gas": {"Mo(iPr-amd)(C5Me5)(NtBu)": {"search": "The learned potential OrbMol-v2 relaxed 40 shaken starts, with any groups turned, and no other isomer tried. DFT relaxed the shape that it has in the crystal's start, and the potential's lowest. They ended within 0.3 kJ/mol.", "ligand_atoms_at_bonding_distance": "Mo has 5 C and 3 N", "dipole_D": 2.0, "structure_Å": "Mo -0.150 -0.066 -0.171; N -1.185 -0.674 1.106; N 0.853 1.676 0.638; N 1.873 -0.277 0.568; C -0.285 3.829 0.278; C -0.441 2.668 2.493; C 2.773 -2.511 0.086; C 2.170 -1.880 2.431; C -2.163 -2.744 1.919; C -1.509 -0.904 3.508; C -3.462 -0.580 1.957; C 2.833 1.429 2.168; C 0.863 2.306 -2.712; C 2.299 -0.407 -2.808; C -2.300 1.793 -2.197; C 0.103 -2.758 -2.379; C -2.681 -1.338 -1.816; C 0.446 2.931 1.270; C 2.703 -1.364 1.089; C -2.070 -1.219 2.108; C 1.863 0.942 1.120; C 0.194 1.002 -2.410; C 0.853 -0.245 -2.456; C -1.185 0.803 -2.036; C -0.078 -1.293 -2.116; C -1.359 -0.636 -1.902; H 0.358 4.091 -0.574; H -0.607 4.758 0.771; H -1.176 3.308 -0.102; H -1.353 2.138 2.173; H -0.730 3.614 2.979; H 0.071 2.039 3.238; H 3.210 -2.184 -0.867; H 3.389 -3.330 0.489; H 1.759 -2.892 -0.106; H 1.154 -2.280 2.285; H 2.812 -2.685 2.824; H 2.117 -1.081 3.186; H -2.568 -2.984 0.925; H -2.821 -3.190 2.682; H -1.165 -3.201 2.004; H -0.502 -1.328 3.626; H -2.163 -1.334 4.284; H -1.450 0.182 3.664; H -3.890 -0.817 0.973; H -4.146 -0.956 2.736; H -3.390 0.514 2.050; H 3.172 2.447 1.928; H 3.710 0.776 2.239; H 2.353 1.468 3.158; H 0.154 3.144 -2.681; H 1.309 2.283 -3.722; H 1.676 2.524 -2.000; H 2.571 -1.465 -2.928; H 2.960 0.027 -2.039; H 2.523 0.105 -3.760; H -3.115 1.608 -1.482; H -1.957 2.826 -2.046; H -2.733 1.737 -3.215; H -0.502 -3.372 -1.694; H 1.149 -3.071 -2.263; H -0.206 -3.014 -3.411; H -3.424 -0.736 -1.273; H -3.086 -1.531 -2.827; H -2.595 -2.307 -1.304; H 1.355 3.467 1.607; H 3.734 -0.984 1.238"}}}, "run_times": ["r²SCAN single point on a molecule, to choose its spin, in VASP, 2 runs (67 atoms): 71 to 117 s each on 32 vCPUs (AMD EPYC, Intel Xeon).", "rev-vdW-DF2 relaxation of a crystal and its cell in VASP (268 atoms): 4,174 s on 32 vCPUs (AMD EPYC).", "single points on a crystal, up to r²SCAN+rVV10, in VASP (268 atoms): 951 s on 32 vCPUs (AMD EPYC).", "single points on a crystal, up to PBE0, in VASP (268 atoms): 2,783 s on 32 vCPUs (Intel Xeon).", "rev-vdW-DF2 single point on a molecule in its crystal's shape, in VASP (67 atoms): 144 s on 32 vCPUs (Intel Xeon).", "a search of a molecule's shapes, with the learned potential OrbMol-v2 (67 atoms): 444 s on 8 vCPUs (AMD EPYC).", "rev-vdW-DF2 relaxation of a molecule in VASP, 2 runs (67 atoms): 1,058 to 1,196 s each on 32 vCPUs (AMD EPYC, Intel Xeon).", "single points on a molecule, up to r²SCAN+rVV10, in VASP (67 atoms): 405 s on 32 vCPUs (AMD EPYC).", "single points on a molecule, up to PBE0, in VASP (67 atoms): 252 s on 32 vCPUs (AMD EPYC)."]}